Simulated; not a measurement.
{"formula": "Pd4Ag2Au3", "space_group": "C2/m", "property": "Mössbauer parameters", "of": {"nucleus": "197Au"}, "method": {"name": "r²SCAN", "program": "dft", "known_error": "Those of linear gold(I) were 11 to 38% too small, and those of square-planar gold(III) up to 1.9 mm/s off, most of all where the measured one is near zero."}, "notes": ["Spin–orbit coupling is left out, which can move the gradients at and beside Au. In our tests it moved some heavy elements' by next to nothing, and Bi's in Bi₂Se₃ by over half.", "Where the asymmetry is near 1, the signs and Vzz's axis say little."], "structure": {"cell": {"a": 12.134, "b": 4.004, "c": 6.351, "beta": 108.79}, "sites": [["Pd", "4i", 0.2222, 0, 0.337], ["Pd", "4i", 0.4432, 0, 0.6652], ["Ag", "4i", 0.3336, 0, 0.999], ["Au", "2a", 0, 0, 0], ["Au", "4i", 0.1123, 0, 0.662]], "relaxed_in": "r²SCAN", "starting_structure": "a calculated one from the Open Quantum Materials Database"}, "values": {"sites": {"Au1": {"isomer_shift_mm_per_s": null, "quadrupole_splitting_mm_per_s": -0.46, "Vzz_1e21_V_per_m2": -3.89, "asymmetry": 0.84, "Vzz_axis": "at 46° to its shortest bond (to Pd)"}, "Au2": {"isomer_shift_mm_per_s": null, "quadrupole_splitting_mm_per_s": 0.33, "Vzz_1e21_V_per_m2": 2.91, "asymmetry": 0.61, "Vzz_axis": "at 58° to its shortest bond (to Pd)"}}}, "ground_state": {"method": "r²SCAN", "program": "dft", "energy_above_hull_meV_per_atom": 4, "magnetic_order": "none"}, "notes_on_the_results": {"notes": ["The parameters are for atoms at rest. Velocities are for the γ ray of 77.3 keV. The splitting has the sign of eQVzz, for the ground level's tabulated quadrupole moment Q of +547 mb (Stone, IAEA, INDC(NDS)-0833, 2021). A site's number counts its element's sites in the structure's order.", "At Au1 the isomer shift comes out as +0.66 mm/s.", "At Au2 the isomer shift comes out as +0.72 mm/s.", "By Löwdin's projections in the DFT code, Au1's d orbitals hold 9.76 electrons, and dxy + dx²−y² − (dxz + dyz)/2 − dz² is +0.01, with z along the axis of Vzz; Au2's d orbitals hold 9.75 electrons, and dxy + dx²−y² − (dxz + dyz)/2 − dz² is 0.00, with z along the axis of Vzz. These counts move charge from anions to cations, so they compare only between sites with like neighbours, and to about 0.03 electron. A positive imbalance makes Vzz more positive, but uneven p orbitals, which aren't counted, often outweigh it.", "The isomer shift is against a source in Pt, from the density at the nucleus by a straight line that is fitted to the measured shifts of 12 sites. It misses those by nearly a fifth of their range, so the shift isn't given as a value."]}, "run_times": {"this_property": ["r²SCAN single point with electric field gradients (9 atoms, 2,640 k-points): 75 s on 16 vCPUs (Intel Xeon).", "r²SCAN single point with electric field gradients on a coarser k-mesh as a check (9 atoms, 1,470 k-points): 27 s on 16 vCPUs (Intel Xeon).", "r²SCAN single point (9 atoms, 640 k-points): 27 s on 16 vCPUs (Intel Xeon).", "Together these used 34 vCPU-minutes."]}}